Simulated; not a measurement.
{"material": "amorphous SiO₂/largely crystalline HfO₂ with an oxide layer of 75% Sr and 25% Te", "family": "dipole layers between amorphous silica and largely crystalline hafnia", "design": {"dopant": "Te", "codopant": "Sr", "share": 75}, "added_cations_1e14_per_cm2": {"Sr": 5.44, "Te": 1.81}, "method": "Learned potentials made this structure. NEP89 quenched the two films, and PET-MAD relaxed them, and then, with every mass set to 25 u, melted the middle of the stack at 5000 K, held it at 3200 K for 4.5 ps, cooled it to 1400 K in 9 ps and then to 100 K, and relaxed it. r²SCAN at 500 eV (PAW, Γ point, dipole correction) then relaxed it for up to 12 steps, towards 0.12 eV/Å. Atoms tagged 0 stayed where the potentials put them, and those tagged 2 moved as one body. The undoped stacks' and crystalline oxides' values were calculated beforehand in the DFT code, with the same PAW files. A threshold shift is the vacuum step of a blank, which is the same stack with a layer of HfO₂, less this stack's.", "check_against_measurements": "This method missed its check: for six elements, differences between mean shifts were 0.32 V off, where 0.25 was allowed and predicting no change gives 0.44. That supports a large change's direction, and not its size. The other quantities are unchecked. Measured with Sr alone, in other stacks: the most negative of five caps of unknown dose (Kirsch et al., Applied Physics Letters, 2008), whose shifts were 0.25 to 0.6 V in size (Sivasubramani et al., VLSI Symposium 2007). No measured shift was compared for Te.", "limits": "There is no silicon channel, gate metal or fixed charge, and the layer was put at the interface by hand. The potentials have no explicit long-range electrostatics. PET-MAD's energies favour large dipoles more than r²SCAN's do, so it probably exaggerates differences between layers. The slab's free faces can set its gap. The melt's height is fixed by an assumed volume for each oxide, which the added thickness mostly repeats.", "note": "This is one small glass. Its step scatters from glass to glass by 0.6 to 1.2 V, depending on the layer, so only the mean of many is a prediction. A state's shares are as the DFT code divides it among the atoms, and another division would give other shares.", "zero_of_the_shifts": "The blank only adds HfO₂ to HfO₂, which should shift nothing, yet its vacuum step lies 0.26 ± 0.05 V from that of the stack with no layer, for an unknown cause. So the zero of these shifts is unsure by about that much, and those from the blank were mostly more negative than the measured ones.", "threshold_shift_of_all_cells_V": {"mean": -1.175, "standard_error": 0.09, "cells": 128, "mean_from_the_stack_with_no_layer": -0.911}, "r2SCAN": {"vacuum_step_hafnia_less_silica_eV": -0.524, "slab_gap_eV": 3.697, "highest_filled_state_shares": {"O": 0.95, "Si": 0.0, "Hf": 0.05, "Sr": 0.0, "Te": 0.0}, "lowest_empty_state_shares": {"O": 0.52, "Si": 0.01, "Hf": 0.43, "Sr": 0.03, "Te": 0.02}, "threshold_shift_V": -0.567, "largest_force_left_eV_per_angstrom": 0.095, "dopants": {"Sr": {"effective_coordination_number": 5.6, "oxygen_bond_angstrom": 2.576, "share_of_its_oxygens_on_Si": 0.41, "share_of_its_oxygens_on_Hf": 0.62}, "Te": {"effective_coordination_number": 3.26, "oxygen_bond_angstrom": 1.925, "share_of_its_oxygens_on_Si": 0.43, "share_of_its_oxygens_on_Hf": 0.43}}, "Si_O_Si_bridges": 41, "oxygens_on_one_Si": 14, "O_O_bonds": 0}, "structure_from_the_learned_potentials": {"cell_angstrom": [10.5, 10.5, 30.0], "elements": "O O O Si O O Si Si O O O O O O Si O O Si Si O O O Si O O Si Si Si Si O O O Si Si O O O O O O O O O Si O Si O O O O O O Si Si Si O Si O Si O Si O O Si O Si Si O O O O O O O Hf Hf O O O Hf O O O Hf O Hf Hf O O O O Hf O Hf O O Hf O Hf O Hf O O Hf O Hf O O O O O O Hf O O O O Hf Hf Hf O O O O O Hf O Hf O O O Hf Hf Hf O O Hf O Hf O O O O O Sr O O O O O Te O Sr O Sr O Sr Sr Te Sr O O", "tags": "010101000100110001111001111100000010100001110011001100111000000011110011212111122111122221111111211112222122122221112211222111121211211221221121111111111111111111", "positions_angstrom": [[1.491, 1.993, 9.098], [2.124, 3.808, 10.744], [9.067, 2.102, 5.592], [6.499, 9.226, 13.944], [9.126, 8.83, 7.75], [3.712, 6.491, 15.487], [10.117, 4.784, 8.474], [3.852, 3.66, 6.761], [1.049, 8.034, 7.816], [5.526, 8.634, 9.961], [8.272, 7.332, 5.749], [5.706, 0.946, 8.319], [7.275, 2.083, 10.187], [0.16, 10.187, 9.29], [5.2, 6.271, 7.376], [8.322, 10.027, 5.554], [3.523, 3.583, 8.321], [1.166, 0.688, 10.054], [2.758, 5.984, 14.191], [9.572, 6.272, 12.13], [9.996, 8.889, 12.479], [2.605, 4.09, 5.849], [10.39, 8.672, 8.752], [0.564, 1.56, 11.344], [7.728, 7.866, 11.323], [7.269, 2.709, 11.718], [6.709, 9.039, 10.947], [9.534, 4.762, 11.574], [1.323, 4.971, 6.223], [8.034, 4.657, 5.946], [4.728, 7.453, 6.37], [4.507, 6.543, 8.823], [7.152, 0.854, 9.07], [3.943, 8.838, 6.666], [2.383, 10.276, 10.598], [4.949, 4.838, 6.671], [10.05, 4.74, 10.045], [9.481, 3.463, 7.77], [6.614, 1.457, 5.873], [8.233, 0.871, 7.851], [0.058, 4.29, 5.484], [7.491, 10.116, 10.05], [6.525, 1.799, 15.029], [4.14, 8.002, 9.48], [1.112, 4.947, 7.851], [1.286, 8.006, 6.204], [8.028, 4.165, 11.602], [8.168, 1.871, 12.835], [4.82, 10.1, 6.239], [6.773, 6.34, 7.637], [5.806, 2.932, 12.325], [10.036, 7.762, 10.036], [9.26, 3.594, 6.153], [5.319, 1.043, 6.729], [2.82, 2.809, 9.559], [7.835, 10.158, 14.115], [7.895, 1.285, 14.335], [9.29, 6.03, 7.834], [9.034, 8.709, 6.125], [0.013, 8.662, 5.476], [8.076, 6.075, 6.753], [2.578, 8.879, 5.815], [1.52, 6.485, 5.726], [8.101, 0.973, 6.228], [2.372, 9.692, 13.171], [1.332, 2.958, 11.949], [9.342, 7.769, 11.537], [0.079, 3.877, 12.44], [3.565, 8.89, 8.245], [4.25, 2.17, 6.333], [6.676, 7.649, 14.161], [6.039, 9.575, 12.354], [6.865, 5.453, 23.818], [9.335, 3.195, 19.472], [4.153, 5.69, 23.918], [4.225, 0.195, 19.986], [6.093, 7.201, 17.442], [3.115, 6.373, 18.586], [4.754, 1.02, 18.156], [4.27, 1.787, 23.957], [8.177, 0.338, 23.96], [3.747, 5.101, 13.301], [8.252, 1.448, 21.63], [7.997, 7.651, 17.908], [7.485, 1.773, 17.669], [6.935, 7.38, 23.131], [1.371, 3.646, 22.349], [5.232, 7.403, 24.351], [10.451, 3.57, 23.937], [8.486, 5.807, 18.632], [9.206, 0.615, 19.302], [2.16, 5.448, 17.085], [10.342, 9.724, 15.792], [2.914, 1.842, 17.487], [1.318, 7.541, 17.136], [9.631, 8.962, 18.139], [9.528, 9.161, 23.753], [3.486, 10.052, 21.772], [0.526, 1.786, 19.664], [0.835, 10.222, 20.44], [5.816, 0.564, 16.5], [7.994, 8.139, 24.524], [8.28, 6.263, 21.987], [9.144, 5.19, 23.512], [5.66, 2.037, 22.524], [7.583, 2.01, 19.735], [2.684, 2.197, 22.876], [4.864, 5.477, 22.103], [7.646, 8.302, 19.718], [2.299, 5.103, 23.355], [2.948, 0.079, 24.117], [8.452, 9.094, 22.042], [6.355, 3.959, 22.37], [3.185, 3.72, 17.108], [6.187, 0.54, 20.396], [2.572, 7.224, 21.052], [10.227, 6.85, 23.997], [4.143, 9.017, 23.587], [5.716, 6.639, 15.61], [9.12, 0.268, 17.221], [4.601, 3.738, 24.432], [5.461, 0.098, 24.078], [7.988, 3.377, 23.416], [3.875, 1.286, 15.855], [0.097, 7.347, 20.095], [10.049, 5.137, 19.732], [7.405, 9.751, 16.958], [9.355, 1.882, 23.294], [6.735, 3.676, 20.462], [0.176, 0.432, 23.905], [5.385, 9.733, 14.987], [9.473, 9.086, 20.197], [6.797, 0.197, 22.452], [2.035, 7.866, 19.3], [0.851, 1.496, 17.663], [2.846, 7.43, 23.813], [1.657, 0.301, 22.384], [9.075, 7.04, 16.174], [1.263, 6.908, 22.606], [5.768, 8.851, 22.184], [0.34, 1.862, 21.823], [0.05, 5.239, 21.899], [0.805, 8.877, 22.72], [2.7, 1.495, 19.608], [4.541, 4.71, 11.139], [3.995, 2.173, 10.381], [3.687, 9.023, 19.144], [3.376, 7.592, 10.834], [2.247, 2.391, 13.122], [0.498, 4.973, 17.993], [0.181, 7.858, 15.614], [1.586, 5.314, 15.112], [5.152, 6.938, 19.919], [1.232, 3.694, 20.312], [4.039, 0.804, 12.282], [9.115, 1.57, 15.369], [0.372, 0.516, 13.72], [8.456, 4.082, 16.775], [1.836, 8.466, 11.879], [4.616, 3.342, 14.684], [6.39, 4.868, 15.624], [2.062, 7.113, 13.283]]}, "structure_after_r2SCAN": {"cell_angstrom": [10.5, 10.5, 30.0], "elements": "O O O Si O O Si Si O O O O O O Si O O Si Si O O O Si O O Si Si Si Si O O O Si Si O O O O O O O O O Si O Si O O O O O O Si Si Si O Si O Si O Si O O Si O Si Si O O O O O O O Hf Hf O O O Hf O O O Hf O Hf Hf O O O O Hf O Hf O O Hf O Hf O Hf O O Hf O Hf O O O O O O Hf O O O O Hf Hf Hf O O O O O Hf O Hf O O O Hf Hf Hf O O Hf O Hf O O O O O Sr O O O O O Te O Sr O Sr O Sr Sr Te Sr O O", "tags": "010101000100110001111001111100000010100001110011001100111000000011110011212111122111122221111111211112222122122221112211222111121211211221221121111111111111111111", "positions_angstrom": [[1.491, 1.993, 9.098], [2.143, 3.786, 10.739], [9.067, 2.102, 5.592], [6.408, 9.02, 13.754], [9.126, 8.83, 7.75], [3.613, 6.348, 15.35], [10.117, 4.784, 8.474], [3.852, 3.66, 6.761], [1.049, 8.034, 7.816], [5.748, 8.578, 9.671], [8.272, 7.332, 5.749], [5.706, 0.946, 8.319], [7.268, 2.158, 10.082], [0.146, 10.183, 9.294], [5.2, 6.271, 7.376], [8.322, 10.027, 5.554], [3.523, 3.583, 8.321], [1.143, 0.698, 10.052], [2.707, 5.854, 14.025], [9.577, 6.258, 12.122], [10.144, 8.848, 12.4], [2.605, 4.09, 5.849], [10.39, 8.672, 8.752], [0.528, 1.578, 11.323], [7.794, 7.895, 11.295], [7.281, 2.682, 11.644], [6.747, 9.011, 10.847], [9.558, 4.746, 11.578], [1.323, 4.971, 6.223], [8.034, 4.657, 5.946], [4.728, 7.453, 6.37], [4.507, 6.543, 8.823], [7.152, 0.854, 9.07], [3.943, 8.838, 6.666], [2.366, 10.311, 10.598], [4.949, 4.838, 6.671], [10.065, 4.73, 10.044], [9.481, 3.463, 7.77], [6.614, 1.457, 5.873], [8.233, 0.871, 7.851], [0.058, 4.29, 5.484], [7.537, 10.194, 10.113], [6.432, 1.56, 14.762], [4.253, 8.039, 9.449], [1.112, 4.947, 7.851], [1.286, 8.006, 6.204], [8.067, 4.127, 11.621], [8.144, 1.707, 12.651], [4.82, 10.1, 6.239], [6.773, 6.34, 7.637], [5.824, 2.915, 12.25], [10.052, 7.716, 9.996], [9.26, 3.594, 6.153], [5.319, 1.043, 6.729], [2.828, 2.79, 9.558], [7.757, 9.94, 13.872], [7.83, 1.063, 14.115], [9.29, 6.03, 7.834], [9.034, 8.709, 6.125], [0.013, 8.662, 5.476], [8.076, 6.075, 6.753], [2.578, 8.879, 5.815], [1.52, 6.485, 5.726], [8.101, 0.973, 6.228], [2.423, 9.576, 13.114], [1.338, 2.942, 11.937], [9.398, 7.75, 11.505], [0.11, 3.88, 12.449], [3.565, 8.89, 8.245], [4.25, 2.17, 6.333], [6.58, 7.435, 13.905], [5.9, 9.425, 12.189], [6.702, 5.331, 23.551], [9.186, 3.074, 19.18], [3.99, 5.568, 23.651], [4.061, 0.081, 19.723], [5.988, 7.118, 17.215], [2.98, 6.204, 18.369], [4.601, 0.851, 17.876], [4.107, 1.665, 23.69], [8.014, 0.216, 23.693], [3.745, 4.993, 13.168], [8.099, 1.324, 21.362], [7.904, 7.549, 17.659], [7.334, 1.612, 17.411], [6.772, 7.258, 22.865], [1.208, 3.524, 22.082], [5.068, 7.281, 24.084], [10.288, 3.448, 23.67], [8.366, 5.694, 18.378], [9.085, 0.49, 19.066], [2.046, 5.277, 16.873], [10.316, 9.557, 15.593], [2.781, 1.648, 17.178], [1.213, 7.372, 16.888], [9.572, 8.823, 17.921], [9.364, 9.038, 23.486], [3.334, 9.955, 21.504], [0.4, 1.675, 19.392], [0.725, 10.097, 20.169], [5.758, 0.384, 16.299], [7.831, 8.016, 24.258], [8.117, 6.141, 21.72], [8.98, 5.068, 23.245], [5.497, 1.915, 22.258], [7.441, 1.876, 19.481], [2.521, 2.075, 22.609], [4.7, 5.355, 21.836], [7.54, 8.214, 19.449], [2.136, 4.981, 23.088], [2.785, -0.043, 23.85], [8.289, 8.972, 21.776], [6.192, 3.837, 22.103], [3.053, 3.529, 16.839], [6.02, 0.431, 20.127], [2.447, 7.106, 20.808], [10.063, 6.728, 23.731], [3.98, 8.895, 23.32], [5.613, 6.515, 15.413], [9.082, 0.119, 17.003], [4.437, 3.615, 24.165], [5.298, -0.024, 23.811], [7.825, 3.255, 23.149], [3.779, 1.116, 15.561], [-0.02, 7.207, 19.868], [9.911, 5.011, 19.479], [7.361, 9.599, 16.712], [9.192, 1.76, 23.027], [6.583, 3.537, 20.197], [0.012, 0.31, 23.638], [5.32, 9.486, 14.838], [9.361, 8.967, 19.971], [6.634, 0.075, 22.185], [1.907, 7.724, 19.056], [0.683, 1.324, 17.362], [2.683, 7.308, 23.546], [1.494, 0.179, 22.117], [8.987, 6.933, 15.92], [1.1, 6.786, 22.339], [5.605, 8.729, 21.917], [0.177, 1.74, 21.535], [-0.116, 5.102, 21.628], [0.642, 8.754, 22.454], [2.542, 1.372, 19.298], [4.618, 4.659, 11.056], [4.006, 2.137, 10.36], [3.546, 8.893, 18.893], [3.64, 7.789, 10.906], [2.247, 2.332, 13.09], [0.35, 4.818, 17.719], [0.102, 7.702, 15.368], [1.504, 5.17, 14.879], [5.028, 6.816, 19.676], [1.091, 3.574, 20.034], [4.046, 0.755, 12.298], [9.038, 1.363, 15.152], [0.471, 0.468, 13.687], [8.402, 3.958, 16.566], [1.908, 8.42, 11.778], [4.586, 3.243, 14.581], [6.309, 4.755, 15.49], [2.072, 6.999, 13.095]]}, "run_times": ["melt and quench of 2 cells with the learned potential PET-MAD, 64 runs (162 atoms): 2,706 to 5,179 s each on 4 vCPUs (AMD EPYC, Intel Xeon).", "r²SCAN relaxation, 128 runs (162 atoms): 121 to 1,333 s each on 16 vCPUs (AMD EPYC, Intel Xeon).", "HSE06 single point, 4 runs (162 atoms): 609 to 1,243 s each on 16 vCPUs (AMD EPYC, Intel Xeon)."]}